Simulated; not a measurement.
{"formula": "LiGdAu2", "space_group": "P6_3/mmc", "property": "electric field gradients and quadrupole couplings", "method": {"name": "r²SCAN", "program": "dft", "known_error": "These runs use the DFT code's usual PAW data, as the ground state did."}, "notes": ["The gradients are for atoms at rest. Vzz is the tensor's principal value of largest size. A coupling is the size of eQVzz/h, for the isotope's tabulated quadrupole moment Q (Stone, IAEA, INDC(NDS)-0833, 2021).", "Spin–orbit coupling is left out, which can move the gradients at and beside Gd and Au. In our tests it moved some heavy elements' by next to nothing, and Bi's in Bi₂Se₃ by over half.", "The gradient at Gd is less sure than the known error says: in our tests on three metals, Gd's was 0.4 to 1.6 times the measured one.", "The gradients are those of the magnetic state, whose order, uneven filling of the orbitals or slight distortion can give a site a gradient or an asymmetry that the structure's symmetry forbids. Where it makes a site's atoms differ, the largest is given. An NQR line leaves out the hyperfine field of that order, which would split it.", "The remaining notes are on the crystal's structure and ground state.", "r²SCAN can choose the wrong magnetic order in a metal."], "caution": "Some of these results are doubtful; see the notes after them.", "structure": {"cell": {"a": 4.528, "c": 9.196}, "sites": [["Li", "2a", 0, 0, 0], ["Gd", "2c", "1/3", "2/3", 0.25], ["Au", "4f", "1/3", "2/3", 0.5824]], "relaxed_in": "r²SCAN", "starting_structure": "a guess, made by putting other elements into another crystal's structure, and relaxing or resizing it with learned potentials"}, "values": {"sites": {"Li": {"Vzz_1e21_V_per_m2": 0.13, "asymmetry": 0.01, "isotope": "7Li", "quadrupole_coupling_size_MHz": 0.123, "highest_NQR_line_MHz": 0.062}, "Gd": {"Vzz_1e21_V_per_m2": -9.63, "asymmetry": 0.03, "isotope": "155Gd", "quadrupole_coupling_size_MHz": 296, "highest_NQR_line_MHz": 148}, "Au": {"Vzz_1e21_V_per_m2": -5.9, "asymmetry": 0.14, "Vzz_axis": "along c", "isotope": "197Au", "quadrupole_coupling_size_MHz": 78.0, "highest_NQR_line_MHz": 39.1}}}, "ground_state": {"method": "r²SCAN", "program": "dft", "energy_above_hull_meV_per_atom": 0, "magnetic_order": "antiferromagnetic"}, "notes_on_the_results": {"notes": ["At Au, a coarser mesh of k-points changes the gradient by 5%.", "Among the atoms of Au, Vzz lies along 2 different directions.", "By Löwdin's projections in the DFT code, Au's d orbitals hold 9.66 electrons, and dxy + dx²−y² − (dxz + dyz)/2 − dz² is +0.02, with z along the axis of Vzz. These counts move charge from anions to cations, so they compare only between sites with like neighbours, and to about 0.03 electron. A positive imbalance makes Vzz more positive, but uneven p orbitals, which aren't counted, often outweigh it.", "The gradient at Au is less sure than the known error says. Those of linear gold(I) were 11 to 38% too small, and those of square-planar gold(III) up to 1.9 mm/s off, most of all where the measured one is near zero.", "At Li and Gd, a coarser mesh of k-points may change the gradient by up to a quarter, or by 0.04 × 10²¹ V/m² where it is small.", "The remaining notes are on the crystal's structure and ground state.", "Learned potentials relaxed some other structures of this formula and put them higher, and DFT didn't calculate them, so one may still be lower.", "In its magnetic order, a distortion strains the crystal by up to 0.2%, which is averaged out in the structure that is given."]}, "run_times": {"this_property": ["r²SCAN single point with electric field gradients (16 atoms, 588 k-points, spin-polarised): 2.5 min on 16 vCPUs (Intel Xeon).", "r²SCAN single point with electric field gradients on a coarser k-mesh as a check (16 atoms, 280 k-points, spin-polarised): 94 s on 16 vCPUs (Intel Xeon).", "r²SCAN single point (16 atoms, 432 k-points, spin-polarised): 1.7 min on 16 vCPUs (Intel Xeon).", "Together these used 92 vCPU-minutes."]}}